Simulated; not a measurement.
{"formula": "C7H10N2O2", "space_group": "P-1", "property": "orbital make-up of the electronic states", "method": {"name": "r²SCAN+rVV10, with Löwdin's projections of the states", "program": "our DFT code", "known_error": "In our tests on 61 crystals, our DFT code and VASP agreed within 0.05 eV on a centre and 1 point on a share nine times in ten, but another choice of orbitals often changes a share by 10 to 60% of itself, and typically moves a centre by 0.1 eV, or by 0.3 for an early metal's d and 0.7 for a metal's p."}, "notes": ["Our DFT code projects the states on free atoms' orbitals, made orthogonal by Löwdin's method, and our own script averages over energy, so counts and shares are approximate.", "A shell's centre is the mean energy of the middle 80% of its filled states, over all its element's atoms, and its marks are the means around their 10% and 90% points. Its count includes its share of the bonds, so a formally empty shell has one too.", "Energies are from the valence-band top, and states are counted down to −12 eV. A shell may have gaps between its marks, so its centre is a mean and needn't be a level. Weight in a distant band can pull a mark far out, and the centre too.", "The shares of the highest filled and the lowest empty state are means over any states that are degenerate with them. Those within 0.3 eV can differ, since a flatter band nearby can outweigh that state.", "The rest of the states lies in shells that aren't named, such as most elements' outer s, or in no orbital, as between the atoms.", "The remaining notes are on the crystal's structure and ground state.", "In a crystal of molecules, the gap in r²SCAN+rVV10 was typically 35 to 45% narrower than by G₀W₀ in our tests."], "caution": "Some of these results are doubtful; see the notes after them.", "structure": {"cell": {"a": 5.886, "b": 6.059, "c": 10.677, "alpha": 90.46, "beta": 94.79, "gamma": 115.81}, "sites": [["C", "2i", 0.0273, 0.48, 0.208], ["C", "2i", 0.095, 0.8361, 0.3625], ["C", "2i", 0.1957, 0.43, 0.1212], ["C", "2i", 0.2162, 0.7092, 0.2871], ["C", "2i", 0.3223, 0.7073, 0.5018], ["C", "2i", 0.3767, 0.8681, 0.1867], ["C", "2i", 0.4075, 0.6853, 0.0966], ["H", "2i", 0.0747, 0.6724, 0.7345], ["H", "2i", 0.1111, 0.4718, 0.8445], ["H", "2i", 0.0873, 0.3245, 0.0354], ["H", "2i", 0.1209, 0.9063, 0.5601], ["H", "2i", 0.2775, 0.3193, 0.1697], ["H", "2i", 0.2663, 0.9538, 0.1389], ["H", "2i", 0.3931, 0.7342, -0.001], ["H", "2i", 0.4054, 0.31, 0.8837], ["H", "2i", 0.4488, 0.5366, 0.3767], ["H", "2i", 0.4452, -0.0131, 0.7718], ["O", "2i", 0.0376, 0.0674, 0.6796], ["O", "2i", 0.4072, 0.6718, 0.6049], ["N", "2i", 0.1624, 0.8233, 0.4864], ["N", "2i", 0.3616, 0.6491, 0.3868]], "relaxed_in": "r²SCAN+rVV10", "starting_structure": "a measured one from the Crystallography Open Database"}, "values": {"filled_shells": {"C 2p": {"electrons_per_atom": 2.6, "centre_eV": -4.24, "lower_mark_eV": -8.3, "upper_mark_eV": -1.7}, "H 1s": {"electrons_per_atom": 0.7, "centre_eV": -4.7, "lower_mark_eV": -9.3, "upper_mark_eV": -1.6}, "O 2p": {"electrons_per_atom": 4.7, "centre_eV": -2.87, "lower_mark_eV": -6.3, "upper_mark_eV": -0.4}, "N 2p": {"electrons_per_atom": 3.9, "centre_eV": -5.21, "lower_mark_eV": -10.4, "upper_mark_eV": -0.3}}, "shares_within_0.3_eV_of_the_valence_band_top_percent": {"N 2p": 42, "O 2p": 38, "C 2p": 15, "H 1s": 3, "the rest": 2}, "shares_within_0.3_eV_of_the_conduction_band_bottom_percent": {"C 2p": 60, "O 2p": 26, "N 2p": 7, "H 1s": 1, "the rest": 6}, "shares_of_the_highest_filled_state_percent": {"N 2p": 59, "O 2p": 20, "C 2p": 16, "H 1s": 3, "the rest": 1}, "shares_of_the_lowest_empty_state_percent": {"C 2p": 60, "O 2p": 25, "N 2p": 7, "H 1s": 1, "the rest": 6}}, "ground_state": {"method": "r²SCAN+rVV10", "program": "our DFT code", "energy_above_hull_meV_per_atom": 112, "magnetic_order": "none"}, "notes_on_the_results": {"notes": ["What a shell has below the lowest energy that is counted, as in the 2s bands of N, O and F, is left out, so its count can be short. That limit may run through a band here, so the marks and centres of N 2p may depend on it.", "The remaining notes are on the crystal's structure and ground state.", "Its volume ends 6% smaller than in the measured structure from which it began. The calculation leaves out thermal and zero-point expansion."]}, "run_times": {"this_property": ["Our DFT code, r²SCAN+rVV10 single point with density of states (42 atoms, 75 k-points, 660-point k-mesh for the density of states): 39 s on 16 vCPUs (AMD EPYC)."]}}